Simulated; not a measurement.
{"formula": "BaNb2O6", "space_group": "Pmma", "property": "surface energy and band edges", "of": {"face": "(2 0 1)", "terminations": ["O, with Ba at 0.28 Å and NbO at 1.07 Å beneath it as cut", "O, with O at 0.65 Å and NbO at 1.05 Å beneath it as cut"]}, "method": {"name": "r²SCAN on a slab", "program": "dft"}, "notes": ["The cut isn't flat, but goes round some atoms.", "The cut breaks 11.0 Ba–O (2.80 to 3.34 Å) and 6.3 Nb–O (1.94 to 2.06 Å) bonds per nm², for the two new faces together.", "The slab's two sides differ, so its energy and stress are their means, and any pair of numbers is in the order of the terminations.", "The slab is bare and stoichiometric. A learned potential (PET-OMat) chose its cut.", "The remaining notes are on the crystal's structure and ground state.", "A real form can lie above another if it is made at high pressure or temperature. DFT can also misrank two forms, as r²SCAN puts rutile above anatase, and hcp Co above bcc.", "The gap in r²SCAN is typically 20 to 30% too narrow, by our tests."], "caution": "Some of these results are doubtful; see the notes after them.", "values": {"mean_surface_energy_J_per_m2": null, "ionisation_energy_eV": null, "electron_affinity_eV": null}, "structure": {"cell": {"a": 10.503, "b": 3.924, "c": 6.163}, "sites": [["Ba", "2e", 0.25, 0, 0.1831], ["Nb", "4j", 0.0774, 0.5, 0.7147], ["O", "2b", 0, 0.5, 0], ["O", "2f", 0.25, 0.5, 0.8437], ["O", "4i", 0.0845, 0, 0.7205], ["O", "4j", 0.1077, 0.5, 0.3969]], "relaxed_in": "r²SCAN", "starting_structure": "a calculated one from the Materials Project", "slab": {"atoms": 90, "thickness_A": 20.0, "surface_cell": {"a": 3.92, "b": 16.19, "gamma": 90.0}}}, "ground_state": {"method": "r²SCAN", "program": "dft", "energy_above_hull_meV_per_atom": 36, "magnetic_order": "none"}, "notes_on_the_results": {"notes": ["As cut, the slab has an electric field inside, from a polar cut or from charge that passes between its sides, and it wasn't relaxed. Another termination of this face needn't have one. Such a field tilts a slab's levels, and makes its energy depend on its thickness. So its figures are unreliable, and none is given as a value.", "The remaining notes are on the crystal's structure and ground state.", "The crystal lies 36 meV per atom above another structure of this formula, a measured one (COD 1534920) in space group P2_1/c."], "on_the_method": {"known_error": "None applies, since it gives no value."}}, "run_times": {"this_property": ["The learned potential PET-OMat, first guess at the structure, which DFT may not use (18 atoms): 7 s on 4 vCPUs (Intel Xeon).", "The learned potential PET-OMat, screening and relaxations of candidate slabs, 4 runs (at most 128 atoms): from 3.0 min (1 face) to 16 min (12 faces) on 16 vCPUs (AMD EPYC), summing to 31 min.", "r²SCAN relaxation in a fixed cell, 8 runs (cell with vacuum): from 23 s (36 atoms, 10 k-points, 9 steps) to 95 s (72 atoms, 9 k-points, 13 steps) on 16 vCPUs (AMD EPYC), summing to 7.1 min.", "r²SCAN single point, 16 runs: from 17 s (36 atoms, 12 k-points, cell with vacuum) to 5.2 min (90 atoms, 56 k-points, cell with vacuum) on 16 vCPUs (AMD EPYC), summing to 19 min.", "r²SCAN single point, 9 runs: from 8 s (18 atoms, 56 k-points) to 30 s (36 atoms, 8 k-points, cell with vacuum) on 4 vCPUs (AMD EPYC), summing to 2.9 min.", "r²SCAN single point with band energies, 4 runs (cell with vacuum): from 34 s (54 atoms, 12 k-points, bands at 21 k-points) to 2.5 min (72 atoms, 12 k-points, bands at 20 k-points) on 16 vCPUs, summing to 5.3 min.", "r²SCAN single point with band energies, 2 runs (18 atoms, bands at 1 k-point): 5 s (30 k-points) and 8 s (48 k-points) on 4 vCPUs (AMD EPYC).", "HSE06 single point with band energies (18 atoms, 48 k-points, bands at 1 k-point): 17 s on 16 vCPUs (AMD EPYC).", "HSE06 single point, 4 runs (cell with vacuum): from 5.5 min (36 atoms, 4 k-points) to 74 min (72 atoms, 4 k-points) on 16 vCPUs (AMD EPYC), summing to 94 min.", "Together these used 42 vCPU-hours.", "These runs were for 7 cuts of its faces together."]}}